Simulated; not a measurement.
{"formula": "NaPb2ICl4", "space_group": "C2/m", "property": "effective masses", "method": {"name": "r²SCAN+rVV10 without spin–orbit coupling or phonons, as the bare bands' conductivity masses, averaged over each edge's carriers at 300 K", "program": "The DFT code and BoltzTraP2 26.3.1", "known_error": "Without spin–orbit coupling, masses in compounds of Tl, Pb, Bi, Po or At can be far off, and in our tests on two lead chalcogenides were about four times the measured ones or more."}, "notes": ["A carrier's mass is the harmonic mean over directions.", "The distance to the next band is the least at one k-point, among the states within 0.1 eV of the edge.", "Spin–orbit coupling on its heavy atoms can change the masses markedly.", "Coordinates of k are in the reciprocal axes of the conventional cell.", "The remaining notes are on the crystal's structure and ground state.", "Without spin–orbit coupling, the gap in r²SCAN+rVV10 of a halide of Tl or Pb is typically about 10% too narrow.", "With spin–orbit coupling a gap in r²SCAN+rVV10 is usually too narrow, so it needn't be nearer the real one than the gap without."], "caution": "The crystal's structure or ground state is in some doubt; see the notes after the results.", "values": {"electron_mass_mₑ": 0.59, "electron_masses_by_direction_mₑ": {"along b": 0.41, "at 16° from the normal to the ab plane": 0.51, "at 16° from a": 1.4}, "electron_density_of_states_mass_mₑ": 0.7, "effective_density_of_conduction_states_at_300_K_per_cm3": 1.5e+19, "conduction_bottom_at": "zone-boundary point k = (0, 0, 0.5)", "distance_to_the_next_conduction_band_eV": 0.25, "hole_mass_mₑ": 0.76, "hole_masses_by_direction_mₑ": {"at 11° from [101]": 0.41, "along b": 1.2, "at 16° from [10−1]": 1.6}, "hole_density_of_states_mass_mₑ": 0.84, "effective_density_of_valence_states_at_300_K_per_cm3": 1.9e+19, "valence_top_at": "zone-boundary point k = (0, 0, 0.5)", "distance_to_the_next_valence_band_eV": 0.36}, "structure": {"cell": {"a": 13.368, "b": 4.175, "c": 8.448, "beta": 110.68}, "sites": [["Na", "2a", 0, 0, 0], ["Pb", "4i", 0.1932, 0, 0.718], ["I", "2d", 0, 0.5, 0.5], ["Cl", "4i", 0.1728, 0, 0.3222], ["Cl", "4i", 0.3671, 0, 0.0459]], "relaxed_in": "r²SCAN+rVV10", "starting_structure": "a calculated one from the Alexandria database"}, "ground_state": {"method": "r²SCAN+rVV10", "program": "dft", "energy_above_hull_meV_per_atom": 34, "magnetic_order": "none"}, "notes_on_the_results": {"notes": ["The remaining notes are on the crystal's structure and ground state.", "The crystal's relaxation moved far from the starting structure."]}, "run_times": {"this_property": ["r²SCAN+rVV10 single point with band energies (8 atoms, 48 k-points, bands at 72 k-points): 21 s on 4 vCPUs (Intel Xeon).", "r²SCAN+rVV10 single point with band energies, 4 runs (8 atoms, 48 k-points): from 7 s (bands at 288 k-points) to 14 s (bands at 320 k-points) on 16 vCPUs (Intel Xeon), summing to 39 s.", "BoltzTraP2, band interpolation and Boltzmann transport (8 atoms, 5 bands, 585 irreducible k-points): 9 s on 4 vCPUs (Intel Xeon).", "Together these used 12 vCPU-minutes."]}}